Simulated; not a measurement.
{"material": "amorphous Ge₂₄Se₆₀S₁₆", "family": "selector and phase-change alloys", "design": {"base": "Se", "second": "Ge", "second_percent": 24, "third": "S", "third_percent": 16, "fourth": null, "fourth_percent": 0}, "nominal_atomic_percent": {"Ge": 24.0, "S": 16.0, "Se": 60.0}, "method": "One cell of this glass, which learned potentials quenched from the melt and DFT then relaxed. One cell's values scatter about the glass's. The melts were cooled under a load, which was chosen to bring six trial glasses near their measured densities. So fast a quench leaves more disorder than a real glass has, and the composition may really crystallise or unmix. VASP then calculated the cells in r²SCAN+rVV10 at one k-point, without spin. A cell counts as relaxed if no force is over 0.15 eV/Å. A learned potential proposes how the ions follow a strain or a field, and directions in which it slides are pinned. That can leave one cell's modulus a fifth too high. The moduli are Voigt's averages, an upper bound. Neighbours are counted within 0.4 Å of the sum of their covalent radii but not across four-membered rings, and their means are over the atoms. The mean bond length averages each kind of bond's median. The formation energy is from the elements' crystals and molecules, whose runs had their own cutoff and k-meshes, with no correction. The electrons' responses are plain r²SCAN's. The spectrum is of independent electrons on a finer mesh, with the empty bands raised by HSE06's shift. Tauc's line is fitted where α is 100,000 to 400,000 per cm. The index is at 1550 nm, from that spectrum alone. The index leaves out the defects' absorption, below the Tauc gap or under 0.25 eV in r²SCAN. A nearly gapless cell's index can be a fifth from the others'.", "check_against_measurements": {"summary": "Against measurements on chalcogenide films and glasses, this method's mean error, and its root-mean-square error in a change, were: density 3% low and 4% (32 cases, and 1 with no value); Young's modulus 14% low and 20% (32 cases); index 7% high and 11% (18 cases); dielectric constant κ 4% high and 24% (8 cases, and 2 with no value); Tauc gap 22% low and 29% (27 cases). Over amorphous materials of all sorts, they were 1% high and 2% for 50 bond lengths, and 1% high and 13% for 53 coordination numbers. Between like materials the Tauc gap did no better than predicting no change. There were too few cases to judge dielectric constant κ. No formation energy or thermal conductivity was compared.", "properties": {"density": {"bar": "met", "least_change_taken_as_resolved": "10%"}, "Young's modulus": {"bar": "missed, with an error in a change of 20%, against a bar of 13% and 44% for predicting no change", "least_change_taken_as_resolved": "22%"}, "refractive index": {"bar": "missed, with an error in a change of 11%, against a bar of 3.5% and 22% for predicting no change", "least_change_taken_as_resolved": "13%"}, "mean bond length": {"bar": "missed, with an error in a change of 2.7% among films, against a bar of 2% and 22% for predicting no change", "least_change_taken_as_resolved": "4%"}, "mean coordination number": {"bar": "missed, with an error in a change of 13% (15% among films), against a bar of 10% and 69% for predicting no change", "least_change_taken_as_resolved": "17%"}}, "failed": {"Tauc gap, between like materials": "an error in a change of 29%, against a bar of 9% and 24% for predicting no change"}}, "atoms_in_the_cell": {"Ge": 24, "S": 16, "Se": 60}, "density_g_per_cm3": 3.717, "youngs_modulus_gpa": 11.921, "mean_coordination": 2.48, "mean_bond_length_angstrom": 2.339, "formation_energy_ev_per_atom": -0.139, "refractive_index": 2.311, "tauc_gap_ev": 2.04, "bulk_modulus_gpa": 8.952, "shear_modulus_gpa": 4.664, "hse06_gap_between_levels_at_gamma_ev": 2.189, "failures": ["It gave no response to a field. Its Born charges missed their sum rule by over 0.1 e an atom, as a stalled run's can, and it is left out."], "structure_from_the_learned_potential": {"cubic_cell_side_angstrom": 14.635, "positions_angstrom": {"Ge": [[1.72, 2.798, 0.31], [13.922, 8.173, 12.27], [5.551, 1.655, 7.338], [4.155, 13.826, 7.981], [7.386, 4.767, 6.694], [10.68, 12.479, 2.274], [8.352, 3.609, 14.264], [2.506, 8.77, 8.302], [7.203, 5.941, 1.102], [2.445, 14.134, 1.969], [7.903, 11.918, 4.261], [7.798, 9.532, 9.433], [13.516, 1.204, 7.285], [0.147, 6.231, 0.495], [4.337, 11.03, 10.217], [2.422, 6.348, 5.851], [10.519, 4.436, 5.269], [6.333, 9.912, 12.743], [13.815, 8.19, 9.237], [1.642, 8.763, 0.199], [4.877, 14.112, 4.564], [13.411, 1.588, 10.884], [11.598, 2.501, 13.05], [5.049, 8.619, 0.471]], "S": [[12.414, 8.99, 10.817], [11.353, 11.121, 13.821], [3.35, 1.214, 7.495], [3.046, 0.532, 3.837], [10.224, 1.186, 1.392], [5.057, 11.659, 12.219], [7.208, 2.332, 11.302], [8.632, 3.277, 5.596], [3.348, 9.969, 0.949], [1.461, 12.18, 2.586], [11.142, 12.643, 12.499], [2.394, 6.546, 8.085], [10.003, 6.581, 4.811], [3.338, 9.049, 10.355], [4.335, 12.618, 6.114], [13.622, 3.219, 12.403]], "Se": [[0.454, 10.025, 13.228], [10.696, 6.692, 2.68], [4.05, 4.723, 5.123], [7.048, 5.409, 13.427], [0.281, 5.519, 5.18], [0.429, 9.907, 8.177], [6.052, 3.708, 8.334], [12.537, 11.78, 0.96], [9.159, 13.775, 5.153], [6.88, 7.481, 8.688], [13.63, 13.41, 7.368], [2.789, 12.714, 9.544], [5.09, 1.856, 11.132], [12.082, 1.041, 0.235], [4.043, 9.389, 6.622], [14.32, 14.247, 11.896], [14.526, 13.004, 3.857], [5.176, 6.838, 1.992], [5.009, 7.935, 12.84], [12.869, 12.626, 11.084], [4.297, 13.778, 0.563], [4.175, 3.818, 12.258], [4.636, 1.424, 14.507], [6.878, 10.126, 0.394], [9.458, 9.498, 6.277], [12.423, 7.267, 7.491], [13.76, 7.517, 5.589], [0.744, 0.679, 0.832], [8.426, 9.69, 11.704], [6.024, 6.009, 5.139], [11.035, 1.495, 10.953], [11.207, 1.757, 7.37], [12.717, 1.724, 3.923], [14.58, 1.989, 5.305], [7.297, 10.083, 5.641], [11.31, 13.139, 4.476], [6.326, 14.477, 8.676], [3.836, 2.99, 1.377], [9.733, 10.427, 8.409], [0.479, 6.845, 10.698], [8.922, 7.605, 1.487], [1.95, 3.228, 12.531], [7.797, 3.817, 1.946], [10.506, 4.444, 13.741], [0.412, 7.987, 2.078], [9.242, 10.685, 2.729], [2.746, 8.5, 4.867], [8.759, 6.123, 8.105], [0.013, 2.355, 9.019], [2.125, 6.63, 13.868], [8.033, 1.49, 13.189], [6.092, 11.025, 8.653], [12.839, 6.797, 13.864], [6.019, 12.726, 3.002], [9.155, 13.918, 1.135], [6.313, 1.286, 5.113], [0.885, 13.012, 6.105], [14.62, 4.07, 1.389], [11.81, 3.816, 3.367], [11.656, 4.09, 7.359]]}}, "structure_relaxed_by_dft": {"cubic_cell_side_angstrom": 14.62, "positions_angstrom": {"Ge": [[1.756, 2.81, 0.299], [13.901, 8.176, 12.266], [5.511, 1.647, 7.326], [4.12, 13.792, 7.932], [7.399, 4.72, 6.677], [10.716, 12.493, 2.284], [8.334, 3.57, 14.308], [2.53, 8.728, 8.292], [7.104, 5.9, 1.15], [2.413, 14.066, 1.902], [7.927, 12.0, 4.265], [7.827, 9.543, 9.373], [13.534, 1.193, 7.317], [0.139, 6.219, 0.504], [4.333, 10.994, 10.174], [2.422, 6.294, 5.849], [10.537, 4.433, 5.313], [6.298, 9.853, 12.72], [13.811, 8.158, 9.222], [1.601, 8.797, 0.214], [4.858, 14.1, 4.507], [13.436, 1.584, 10.937], [11.6, 2.508, 13.11], [4.994, 8.595, 0.508]], "S": [[12.402, 8.983, 10.79], [11.323, 11.107, 13.82], [3.302, 1.203, 7.453], [2.996, 0.499, 3.78], [10.199, 1.226, 1.498], [5.05, 11.625, 12.187], [7.237, 2.349, 11.295], [8.659, 3.222, 5.595], [3.317, 10.0, 0.968], [1.371, 12.15, 2.55], [11.13, 12.651, 12.521], [2.392, 6.497, 8.09], [9.986, 6.578, 4.89], [3.348, 9.008, 10.359], [4.325, 12.587, 6.056], [13.667, 3.18, 12.511]], "Se": [[0.41, 10.063, 13.222], [10.584, 6.673, 2.719], [4.059, 4.658, 5.11], [7.028, 5.353, 13.439], [0.257, 5.519, 5.143], [0.447, 9.87, 8.16], [6.045, 3.696, 8.317], [12.545, 11.72, 0.967], [9.195, 13.872, 5.102], [6.929, 7.647, 8.29], [13.604, 13.377, 7.376], [2.757, 12.645, 9.474], [5.094, 1.942, 11.138], [12.07, 1.126, 0.36], [4.062, 9.331, 6.596], [14.336, 14.178, 11.864], [14.464, 13.159, 3.752], [5.045, 6.798, 2.009], [4.959, 7.886, 12.866], [12.819, 12.598, 11.069], [4.269, 13.676, 0.514], [4.189, 3.915, 12.238], [4.536, 1.321, 14.336], [6.852, 10.089, 0.392], [9.547, 9.575, 6.294], [12.425, 7.224, 7.479], [13.729, 7.514, 5.556], [0.765, 0.673, 0.738], [8.381, 9.563, 11.665], [6.024, 5.948, 5.114], [11.052, 1.52, 10.995], [11.227, 1.74, 7.37], [12.83, 1.768, 3.92], [0.028, 1.975, 5.352], [7.378, 10.145, 5.662], [11.355, 13.143, 4.488], [6.276, 14.452, 8.673], [3.906, 2.927, 1.294], [9.772, 10.519, 8.434], [0.503, 6.844, 10.709], [8.747, 7.611, 1.658], [1.959, 3.33, 12.518], [7.725, 3.781, 2.004], [10.479, 4.44, 13.792], [0.379, 7.988, 2.091], [9.236, 10.727, 2.743], [2.743, 8.429, 4.855], [8.767, 6.116, 8.065], [0.043, 2.346, 9.064], [2.091, 6.676, 13.83], [8.068, 1.484, 13.159], [6.076, 10.99, 8.597], [12.812, 6.767, 13.836], [6.054, 12.75, 2.953], [9.186, 13.917, 1.139], [6.294, 1.277, 5.103], [0.803, 12.987, 6.006], [0.054, 4.072, 1.447], [11.851, 3.858, 3.415], [11.666, 4.092, 7.408]]}}, "run_times": ["melt and quench on a learned NEP in LAMMPS, and an anneal on PET-MAD-S 1.6, 6 runs (100 atoms): 1,118 to 1,384 s each on 4 vCPUs (AMD EPYC).", "r²SCAN+rVV10 relaxation in VASP, 6 runs (100 atoms): 465 to 2,096 s each on 16 vCPUs (AMD EPYC).", "r²SCAN response to a field in VASP, 4 runs (100 atoms): 1,029 to 2,728 s each on 16 vCPUs (AMD EPYC, Intel Xeon).", "r²SCAN+rVV10 force constants in VASP, 3 runs (100 atoms): 573 to 852 s each on 16 vCPUs (AMD EPYC).", "r²SCAN+rVV10 elastic constants in VASP, 6 runs (100 atoms): 1,197 to 1,751 s each on 16 vCPUs (AMD EPYC).", "HSE06 levels in VASP, 4 runs (100 atoms): 177 to 273 s each on 16 vCPUs (AMD EPYC).", "r²SCAN optical spectrum in VASP, 4 runs (100 atoms): 732 to 993 s each on 16 vCPUs (AMD EPYC)."]}